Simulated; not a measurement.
{"subject": "Diffusion of one Ta adatom on Fe(100)", "series": ["Adatoms on Fe(100), in which the adatom changes", "Ta adatoms on metals' bcc (100) faces, in which the substrate's metal changes"], "method": {"RPBE": "Plane-wave PAW in the DFT code, with a cutoff of 420 eV (the middle of a smooth one), 3 × 3 k-points centred on Γ, Gaussian smearing of 0.15 eV extrapolated to zero, and a dipole correction. Spin is collinear, with a free moment. Each site and saddle is converged to 0.03 eV/Å on DFT's own forces, and each saddle's DFT curvature along its path is negative or nearly zero, unless a doubt says otherwise. Forces had an SCF tolerance of 1e-6 eV an atom, which is looser than the default. Each energy had the default, and the program's search for lower electronic states. In a magnetic slab that search keeps the order of the slab's moments.", "r²SCAN+rVV10": "Converged in the same way at its own lattice constant (-0.2%), with a cutoff of 510 eV. Its points began at RPBE's, and it had no search of its own for other sites or paths.", "search": "The learned potential PET-OMat-S v1.0.0, corrected to this case's 18 RPBE points, proposed the structures. From 5 unlike places it found 1 site and traced 1 path between sites, and 2 exchanges with one surface atom, of which DFT followed the lowest if it came within about 0.6 eV of the hops. Every energy here is DFT's, but which sites a saddle joins, and the stability of each point in other directions, rest on that corrected potential.", "left_out": "The energies have no zero-point or thermal part, and no spin–orbit coupling. The cell is neutral, and the surface has no defects but those named."}, "known_errors": ["Against 87 measured barriers on flat faces, mostly of metals, r²SCAN+rVV10's median error is 26% (0.08 eV), more often too high than too low, which misses our mark of 20%. Between cases that share an adatom or a substrate and differ by over 0.1 eV, it has the right order in 169 of 186 pairs, with a mean error of 47% of the mean difference. The measurements have errors too, and those of different laboratories sometimes differ severalfold. On the 67 that all three have, the median errors are 25% in r²SCAN+rVV10, 26% in PBEsol and 19% in RPBE.", "Against 26 measured adsorption energies of metal atoms, nearly all on metals, r²SCAN+rVV10's median error is 26% (0.53 eV; always guessing the measured median gives 15%), and it binds too strongly in 21. That misses our mark of 10%.", "A harder search from other starts, begun on another potential, was made for 24 random cases of this sort. It changed none of 31 barriers by over 0.03 eV, and 2 more had a value in only one of the searches. Rearranged structures are only met by chance, and it met one over 0.1 eV below the usual search's lowest in 1 of those cases. In one its lowest site was 1.6 eV (20%) higher.", "In 15 random cases on flat metals, two more layers with a finer k-mesh and more vacuum changed barriers by a mean of 0.01 eV (2% of their mean size) and at most 0.03 eV, and adsorption energies by a mean of 0.04 eV (1% or less of their mean size) and at most 0.14 eV. In 1 case the larger cell gave no barrier. In one more the two cells' lowest sites were unlike structures, 2.8 eV apart.", "In 11 random cases on flat metals, a wider cell changed barriers by a mean of 0.01 eV (3% of their mean size) and at most 0.07 eV, and adsorption energies by a mean of 0.04 eV (1% of their mean size) and at most 0.11 eV. In one more the two cells' lowest sites were unlike structures, 1.1 eV apart."], "meanings": "An adsorption energy is from the clean slab and the free atom, and is negative where the atom binds. A barrier for hopping is the highest saddle on the lowest route that was found from the adatom's lowest site to a copy of it, less that site's energy. A structure counts as rearranged, and not as a site, if an atom of the slab has left its place, or if the adatom lies over 2 Å below where it would touch the slab from above (by covalent radii). In an exchange the adatom takes a surface atom's place, and that atom becomes the adatom. Its barrier also counts from the lowest site.", "energies_eV": {"barrier for hopping, in the easiest direction": {"RPBE": 0.5, "r²SCAN+rVV10": 0.616}, "barrier for exchange with a surface atom": {"RPBE": 0.644, "r²SCAN+rVV10": 0.782}, "adsorption energy": {"RPBE": -6.318, "r²SCAN+rVV10": -6.424}}, "rates_per_second": {"about": "At 25, 100, 250 and 400 °C, for crossing one copy of that saddle from the site that its barrier counts from, by transition-state theory with no tunnelling or recrossing. Every method takes RPBE's prefactors, which treat the adatom alone, on a held slab, as a quantum harmonic oscillator. The prefactors haven't been checked against measurements, and an error of 0.1 eV in a barrier changes a rate 49-fold at 25 °C and 5.6-fold at 400 °C.", "hopping, in the easiest direction": {"prefactor": "1.4e12, 1.4e12, 1.4e12, 1.4e12 (from vibrations of 2.1, 2.1 and 3.9 THz at the site, and 3.3 and 3.6 THz across the saddle)", "RPBE": "5.1e3, 2.6e5, 2.2e7, 2.6e8", "r²SCAN+rVV10": "5.6e1, 6.9e3, 1.7e6, 3.5e7"}, "exchange with a surface atom": {"prefactor": "1.4e12, 1.4e12, 1.4e12, 1.4e12 (assumed to be that for hopping in the easiest direction, so these rates may be tenfold off or more)", "RPBE": "1.9e1, 2.9e3, 9.0e5, 2.2e7", "r²SCAN+rVV10": "8.7e-2, 4.0e1, 4.2e4, 2.0e6"}}, "routes_in_RPBE": {"barrier for hopping, in the easiest direction": "Routes of this height span the whole plane. On the corrected potential one of them has 1 move, of 2.9 Å, and advances by (0.0, -2.9) Å.", "barrier for exchange with a surface atom": "On the corrected potential the Fe atom that is pushed out ends 4.1 Å from where the adatom was."}, "sites_and_saddles_in_RPBE": {"lowest site": {"place": "a fourfold hollow", "nearest_neighbours_A": "2 Fe at 2.43, 2 Fe at 2.44, 1 Fe at 2.86", "height_over_the_clean_slab's_outermost_atom_A": 1.41, "most_displaced_atom_of_the_slab": "Fe, by 0.04 Å", "adatom's_Bader_charge_e": 0.33, "adatom's_Hirshfeld_moment_muB_along_the_top_layer's": -1.22, "change_in_the_work_function_eV": -0.23, "atoms_around_the_adatom_A": "Ta 0.00 0.00 0.00; Fe -1.41 1.41 -1.40; Fe 1.41 1.41 -1.40; Fe -1.41 -1.41 -1.40; Fe 1.41 -1.41 -1.40; Fe 0.00 0.00 -2.86; Fe -2.86 0.00 -2.84; Fe 0.00 2.86 -2.84; Fe 0.00 -2.86 -2.84; Fe 2.86 0.00 -2.84"}, "saddle of the hop": {"energy_over_the_lowest_site_eV": 0.5, "place": "a bridge", "nearest_neighbours_A": "2 Fe at 2.22", "height_over_the_clean_slab's_outermost_atom_A": 1.1, "most_displaced_atom_of_the_slab": "Fe, by 0.46 Å", "adatom's_Bader_charge_e": 0.41, "adatom's_Hirshfeld_moment_muB_along_the_top_layer's": -0.94, "change_in_the_work_function_eV": -0.04, "adatom's_rough_share_of_the_motion_along_the_path": 0.86, "atoms_around_the_adatom_A": "Ta 0.00 0.00 0.00; Fe -1.88 -0.01 -1.17; Fe 1.88 -0.01 -1.17; Fe 0.00 1.35 -2.48; Fe 0.00 -1.37 -2.48; Fe -1.38 2.66 -1.01; Fe 1.38 2.66 -1.01; Fe 1.38 -2.68 -1.01; Fe -1.38 -2.68 -1.01; Fe -2.93 1.47 -2.61; Fe 2.93 1.47 -2.61; Fe 2.93 -1.48 -2.61; Fe -2.93 -1.48 -2.61"}, "saddle of the exchange": {"energy_over_the_lowest_site_eV": 0.644, "nearest_neighbours_A": "1 Fe at 2.35, 2 Fe at 2.47, 1 Fe at 2.49, 1 Fe at 2.71", "height_over_the_clean_slab's_outermost_atom_A": 0.73, "most_displaced_atom_of_the_slab": "Fe, by 1.26 Å, with its neighbours 1 Fe at 2.27, 2 Fe at 2.41, 1 Ta at 2.49 Å", "adatom's_Bader_charge_e": 0.43, "adatom's_Hirshfeld_moment_muB_along_the_top_layer's": -0.92, "change_in_the_work_function_eV": 0.1, "adatom's_rough_share_of_the_motion_along_the_path": 0.3, "atoms_around_the_adatom_A": "Ta 0.00 0.00 0.00; Fe 0.52 0.51 -2.24; Fe -0.98 2.15 -0.72; Fe 2.15 -0.98 -0.72; Fe -1.75 -1.76 -0.21; Fe 1.85 1.85 -0.70; Fe -2.27 0.39 -1.98; Fe 0.39 -2.28 -1.98; Fe -0.94 -0.94 -3.65; Fe 0.51 3.36 -2.18; Fe 3.36 0.51 -2.18; Fe -2.41 -2.42 -2.28; Fe -3.98 -0.95 -0.68; Fe -0.95 -3.99 -0.68"}, "end of the exchange": {"nearest_neighbours_A": "1 Fe at 2.48, 2 Fe at 2.55, 1 Fe at 2.56, 1 Fe at 2.57, 2 Fe at 2.86, 1 Fe at 2.87, 1 Fe at 2.88", "height_over_the_clean_slab's_outermost_atom_A": 0.12, "most_displaced_atom_of_the_slab": "Fe, by 2.54 Å, with its neighbours 1 Fe at 2.38, 2 Fe at 2.41, 1 Ta at 2.48 Å", "place": "in the place of the atom that it pushed out", "adatom's_Bader_charge_e": 0.69, "adatom's_Hirshfeld_moment_muB_along_the_top_layer's": -0.83, "change_in_the_work_function_eV": 0.04, "atoms_around_the_adatom_A": "Ta 0.00 0.00 0.00; Fe -1.50 -1.50 1.30; Fe -1.44 1.43 -1.54; Fe 1.43 -1.44 -1.54; Fe 1.44 1.44 -1.56; Fe -1.44 -1.44 -1.55; Fe -2.86 -0.06 -0.07; Fe -0.06 -2.86 -0.07; Fe 2.87 0.03 -0.15; Fe 0.03 2.87 -0.15; Fe 0.00 0.00 -3.02; Fe 2.82 2.82 -0.11; Fe -2.84 2.81 -0.12; Fe 2.81 -2.84 -0.12; Fe -2.87 -2.86 -0.09; Fe -0.01 2.86 -3.02; Fe 2.86 -0.01 -3.02; Fe -2.86 -0.01 -3.02; Fe -0.01 -2.86 -3.02"}}, "clean_surface": {"work_function_eV": {"RPBE": 3.71, "r²SCAN+rVV10": 3.82}, "top_layer's_d_band_centre_from_the_Fermi_level_eV": {"RPBE": {"Fe": -1.15}}, "largest_Hirshfeld_moment_of_an_atom_muB": {"RPBE": 3.12, "r²SCAN+rVV10": 3.29}}, "free_atom": {"moment_muB": {"RPBE": 3.0, "r²SCAN+rVV10": 3.0}}, "run_times": ["r²SCAN+rVV10 relaxation of a bulk metal in the DFT code (1 atoms): 10 s on 8 vCPUs (AMD EPYC).", "r²SCAN+rVV10 relaxation of a clean slab (96 atoms): 678 s on 16 vCPUs (AMD EPYC).", "RPBE relaxation of a bulk metal in the DFT code (1 atoms): 7 s on 8 vCPUs (AMD EPYC).", "RPBE relaxation of a clean slab, 2 runs (96 atoms): 72 to 321 s each on 16 vCPUs (AMD EPYC).", "search for sites and paths on the learned potential PET-OMat-S v1.0.0 (97 atoms): 199 s on 8 vCPUs (AMD EPYC).", "RPBE single points that steer the search in the DFT code, 3 runs (97 atoms): 24 to 35 s each on one H100.", "search for sites and paths on the learned potential PET-OMat-S v1.0.0, corrected to the DFT points so far, 2 runs (97 atoms): 157 to 162 s each on 8 vCPUs (Intel Xeon).", "RPBE points that settle a minimum, and its search for lower states, in the DFT code, 2 runs (97 atoms): 44 to 45 s each on one H100.", "RPBE points that settle a saddle, and its search for lower states, in the DFT code, 2 runs (97 atoms): 72 to 79 s each on one H100.", "RPBE single point of a clean slab, with the search for lower states, in the DFT code (96 atoms): 370 s on 16 vCPUs (AMD EPYC).", "RPBE states of a free atom in the DFT code (1 atoms): 17 s on 8 vCPUs (AMD EPYC).", "RPBE single points for the adatom's vibrations in the DFT code, 2 runs (97 atoms): 36 to 40 s each on one H100.", "r²SCAN+rVV10 single point of a clean slab, with the search for lower states, in the DFT code (96 atoms): 722 s on 16 vCPUs (AMD EPYC).", "r²SCAN+rVV10 states of a free atom in the DFT code (1 atoms): 64 s on 8 vCPUs (AMD EPYC).", "r²SCAN+rVV10 points that settle a minimum, and its search for lower states, in the DFT code (97 atoms): 53 s on one H100.", "r²SCAN+rVV10 points that settle a saddle, and its search for lower states, in the DFT code, 2 runs (97 atoms): 104 to 114 s each on one H100."]}